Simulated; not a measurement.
{"formula": "PdBi", "space_group": "P6_3/mmc", "property": "electron–phonon coupling and superconductivity", "method": {"name": "Harmonic phonons and their coupling to the electrons by linear response in r²SCAN, without spin–orbit coupling, and then the isotropic Eliashberg equations, with an assumed μ* of 0.13, the conventional value (arXiv:cond-mat/9604124), which we take at the phonons' root mean square energy", "program": "dft", "known_error": "In our tests on 39 superconductors it gave 0.3 to 5.5 times the measured transition temperature, and typically 1.3 times, on 20 its λ was typically 1.5 times the value inferred from experiment, and a few metals that hardly superconduct, or don't, got transitions of up to 12 K."}, "notes": ["The mesh of phonons stands for a supercell 12 Å wide. The electrons' smearing of 0.4 eV, with which the phonons were calculated, can hide a weak charge-density wave. For the sums over the Fermi surface, the phonons and their coupling were interpolated onto a much denser mesh.", "Spin–orbit coupling is left out, which may matter with Bi.", "Our own script gets the gap at 0 K, which is Δ and not 2Δ, from the isotropic transition by Mitrović's fit, the coherence length from that gap, and the penetration depth from λ and the plasma energy, as means over directions for a crystal without defects."], "caution": "Some of these results are doubtful; see the notes after them.", "values": {"electron_phonon_coupling_lambda": 0.46, "lambda_by_the_element_that_moves": {"Pd": 0.18, "Bi": 0.28}, "three_lowest_branches_share_of_lambda_percent": 51, "most_strongly_coupled_share_of_the_zone_that_gives_half_of_lambda_percent": 46, "superconducting_temperature_K": 0.36, "superconducting_temperature_at_other_mu_star_K": {"0.10": 0.68, "0.16": 0.16}, "superconducting_temperature_anisotropic_K": 0.4, "superconducting_temperature_by_mcmillans_formula_K": 0.41, "superconducting_temperature_by_allen_and_dynes_formula_K": 0.42, "superconducting_gap_meV": 0.054, "london_penetration_depth_nm": 34, "coherence_length_nm": 2700, "sommerfeld_coefficient_with_phonon_enhancement_mJ_per_K2_per_mol_of_formula_units": 2.7, "states_of_both_spins_at_fermi_level_per_eV_per_atom": 0.4, "plasma_energy_eV": 7.0, "root_mean_square_fermi_speed_1e6_m_per_s": 1.04, "coupling_weighted_logarithmic_mean_phonon_energy_meV": 7.8, "coupling_weighted_root_mean_square_phonon_energy_meV": 9.6, "lambda_times_mean_square_phonon_energy_meV2": 42, "phonon_energy_below_which_half_of_lambda_lies_meV": 7.6, "highest_phonon_energy_meV": 22}, "measured": ["Measured on BiPd (P21): Sommerfeld coefficient 2.21 mJ/(K² mol of atoms) (below 5 K, from the heat capacity, on a single crystal).", "Measured on BiPd (α, P21): Sommerfeld coefficient 2 mJ/(K²·mol of atoms) (single crystal).", "Measured on BiPd (monoclinic, P21): Sommerfeld coefficient 2.27 mJ/(K²·mol of atoms) (single crystal, specific heat).", "Measured on BiPd (α, P21): superconducting temperature 3.7 K (single crystal, tunnel diode oscillator).", "Measured on BiPd (α (monoclinic), P21): superconducting temperature 3.8 K (single crystal, resistivity)."], "structure": {"cell": {"a": 4.265, "c": 5.747}, "sites": [["Pd", "2a", 0, 0, 0], ["Bi", "2c", "1/3", "2/3", 0.25]], "relaxed_in": "r²SCAN", "starting_structure": "a measured one from the Crystallography Open Database"}, "ground_state": {"method": "r²SCAN", "program": "dft", "energy_above_hull_meV_per_atom": 0, "magnetic_order": "none"}, "notes_on_the_results": {"notes": ["The density of states is averaged over much less than 0.1 eV, and a mean over that range differs from it.", "The anisotropic transition temperature is from equations that let the gap vary over the Fermi surface, and follow the density of states away from the Fermi level. At a quarter of that temperature, the middle 90% of the states at the Fermi level have gaps of 0.044 to 0.076 meV, a spread of 54% of their mean. With a transition under 1 K, that spread is unsure, and isn't among the values.", "With an eighth of the points on the mesh for the Fermi surface, λ comes out 3% higher, and the transition within 0.1 K. The full mesh's density of states is within 3% of the converged one. The phonons' own mesh wasn't refined. At q = (0.5, 0, 0) and q = (0.5, 0, 0.5) in the reciprocal axes of the cell that is given, where a distortion would double the primitive cell, the phonons are merely interpolated, so an instability there could be missed."]}, "run_times": {"this_property": ["r²SCAN single point (4 atoms, 108 k-points): 3 s on 4 vCPUs (Intel Xeon 6975P-C).", "r²SCAN relaxation, 2 runs (4 atoms): 4 s (567 k-points, 4 steps) and 12 s (3,072 k-points, 3 steps) on 4 vCPUs (Intel Xeon 6975P-C).", "r²SCAN DFPT electron–phonon coupling with its ground state, Boltzmann resistivity and Eliashberg equations (4 atoms, 486 k-points, 18-point q-mesh, 18,000-point fine k- and q-mesh): 24 min on 16 vCPUs (AMD EPYC).", "Together these used 6.5 vCPU-hours."]}}